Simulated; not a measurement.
{"formula": "Zn4TlP3", "space_group": "R-3m", "property": "optical response and colour of a metal", "method": {"name": "r²SCAN", "program": "dft", "known_error": "In our tests on 21 metals, its reflectance near 633 nm missed the measured one by 4 percentage points in the median, but by 19 to 28 in copper, TiN and AuAl₂, and in an earlier test by 38 in VN."}, "notes": ["The spectrum is that of independent particles, without local fields or spin–orbit coupling. The free electrons' damping isn't calculated, but taken as 0.1 eV. The transitions between bands are smeared by 0.1 eV, and their lifetimes, which would smooth peaks and dips, are left out.", "A reflectance is a flat surface's at normal incidence, and the colour is that of its mirror reflection in daylight. They and ε are means over polarisations. The film is free-standing and has that mean ε, and the sunlight is AM1.5G. The sphere is far smaller than the wavelength, and a value for a range is a mean over photon energy."], "caution": "Some of these results are doubtful; see the notes after them.", "values": {"unscreened_plasma_energy_of_free_electrons_eV": null, "polarisation_of_plasmon_and_onset": "none, as they are those of the mean ε", "lowest_plasmon_eV": null, "interband_onset_eV": null, "reflectance_percent": {"450 nm": 47, "550 nm": 40, "633 nm": 38, "650 nm": 37}, "permittivity_at_633_nm": {"ε1": 17, "ε2": 2.7}, "interband_ε2": {"0.5 eV": 0.69, "0.75 eV": 0.3, "1 eV": 0.48, "1.25 eV": 0.94, "1.5 eV": 1.6, "2 eV": 3.1, "3 eV": 22, "5 eV": 13}, "colour_CIELAB": {"L*": 70, "a*": 1, "b*": -7, "C*": 7}, "sunlight_absorbed_by_an_opaque_piece_percent": 63, "daylight_through_a_10_nm_film_percent": 39, "width_of_hyperbolic_range_eV": 0.0, "absorption_of_a_small_sphere_in_water_um2_per_um3": {"400 to 700 nm": 3.4, "700 to 1350 nm": 0.62}, "mean_interband_ε2_from_800_to_2500_nm": 0.73}, "structure": {"cell": {"a": 4.002, "c": 34.676}, "sites": [["Zn", "6c", 0, 0, 0.1961], ["Zn", "6c", 0, 0, 0.4124], ["Tl", "3a", 0, 0, 0], ["P", "3b", 0, 0, 0.5], ["P", "6c", 0, 0, 0.2643]], "relaxed_in": "r²SCAN", "starting_structure": "a calculated one, made by putting other elements into a structure from the Materials Project or the Crystallography Open Database and relaxing it with the learned potential PET-OMat"}, "ground_state": {"method": "r²SCAN", "program": "dft", "energy_above_hull_meV_per_atom": 37, "magnetic_order": "none"}, "notes_on_the_results": {"notes": ["In this method it is a semimetal, whose few free carriers depend on how the Fermi level is smeared. Their plasma energy comes out about 1.3 eV (1.0 across c and 1.7 along c), which is too rough to count as a value, and the plasmon gets none either.", "Up to 8 eV, the mean ε₂ of the transitions between bands has a local peak of 24 at 3.4 eV. It is already over 1 at 0.3 eV, the lowest energy that is looked at, so no onset is given. But it falls under 1 higher up. Counting only energies below 5 eV, it stays there longest from 0.44 eV, and that stretch ends at 1.28 eV.", "The absorption of a small sphere of it in water has no strong, clear peak between 0.5 and 5 eV, but rises to 40 μm² per μm³ by 5 eV. The sphere's plasmon needs ε₁ near −3.5 and a small ε₂.", "From 3.43 eV to 4.68 eV, ε₁ is negative for one polarisation and positive for another, and that is the widest of several such stretches. But to count as hyperbolic it has to be larger in size than ε₂ in both, and no such range is 0.05 eV wide. Within that stretch it comes nearest at 3.84 eV, where ε is 4.5 + 16i across c and −4.1 + 16i along c."]}, "run_times": {"this_property": ["r²SCAN single point with independent-particle optics (8 atoms, 432 k-points, 85 bands, k·p interpolation between the k-points): 68 s on 4 vCPUs (Intel Xeon)."]}}